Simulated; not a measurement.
{"formula": "LiScNpS4", "space_group": "Imma", "property": "band gap", "method": {"name": "HSE06, without phonons or spin–orbit coupling", "program": "dft", "known_error": "We have no test on such magnets, and in our tests on four magnetic dioxides of actinides HSE06 missed the measured gap by 0.3 eV on average."}, "notes": ["Whether the gap is direct is judged in the zone of the magnetic cell, which is twice as large as the crystal's primitive cell and folds its bands.", "Spin–orbit coupling, which is left out, splits a partly filled f shell, and may change this gap markedly.", "The remaining notes are on the crystal's structure and ground state.", "A partly filled 5f shell has several states in r²SCAN, and a calculation can end in one that is up to 0.1 eV per atom above the lowest, with another gap and another ranking of the magnetic orders.", "The ground state's moments on neptunium are the spins alone, without the orbital moments that spin–orbit coupling brings. The real moments on neptunium, and their order, may be quite different, or they may vanish.", "r²SCAN puts the filled 5f levels of neptunium too high and the empty ones too low, so the real gap may be much wider than r²SCAN's.", "r²SCAN can choose the wrong magnetic order, or give one to a crystal that really has none."], "structure": {"cell": {"a": 7.513, "b": 8.025, "c": 10.819}, "sites": [["Li", "4e", 0, 0.25, 0.6361], ["Sc", "4c", 0.25, 0.25, 0.25], ["Np", "4a", 0, 0, 0], ["S", "8h", 0, 0.026, 0.2468], ["S", "8i", 0.2412, 0.25, 0.0097]], "relaxed_in": "r²SCAN", "starting_structure": "a calculated one from the Alexandria database"}, "values": {"band_gap_eV": 2.52, "gap_type": "indirect", "least_direct_gap_eV": 2.69, "band_gap_with_spin_orbit_eV": null}, "ground_state": {"method": "r²SCAN", "program": "dft", "energy_above_hull_meV_per_atom": 29, "band_gap_eV": 1.2, "band_gap_with_spin_orbit_eV": 1.07, "magnetic_order": "antiferromagnetic"}, "notes_on_the_results": {"notes": ["HSE06 with spin–orbit coupling isn't set up here for magnets. The change that the coupling makes in r²SCAN would leave a gap of 2.39 eV, but what it does to this partly filled shell there needn't hold in HSE06."]}, "run_times": {"this_property": ["HSE06 single point with band energies, 2 runs (28 atoms, 15 k-points, bands at 5 k-points, spin-polarised): 13 to 19 min each on 32 vCPUs (AMD EPYC).", "PBEsol+U single point, 2 runs (28 atoms, 4 k-points, spin-polarised): 10 s to 2.0 min each on 4 vCPUs (AMD EPYC).", "PBEsol+U search for the lowest filling of the orbitals (28 atoms, 4 k-points, spin-polarised, light settings): 1.9 min on 4 vCPUs (AMD EPYC).", "Together these used 18 vCPU-hours."]}}